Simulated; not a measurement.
{"formula": "Sc2SeS2", "space_group": "Immm", "property": "infrared spectrum", "method": {"name": "r²SCAN, from the harmonic vibrations at Γ and the Born charges", "program": "dft", "known_error": "In our tests of r²SCAN on 200 measured infrared and Raman lines of 41 crystals, half of the frequencies were within 1.6% and nine in ten within 7%, soft ones worst, but no intensity was compared with a measurement."}, "notes": ["By symmetry, the optical modes are 2Ag + 2B2g + 2B3g, seen in Raman spectra alone; and 2B1u + 2B2u + 2B3u, seen in infrared spectra alone.", "The lines are at their harmonic, transverse frequencies. Stability away from Γ wasn't calculated. Intensities are areas, averaged over directions and for a mole of the formula as it's written. A relative one has the largest as 100, and is null where symmetry forbids the line. Brackets give the direction of the field that is absorbed. Only the main shares of the kinetic energy are given. A line with no motion named may still stretch bonds.", "The remaining notes are on the crystal's structure and ground state.", "The gap in r²SCAN is typically 20 to 30% too narrow, by our tests."], "values": {"infrared_active_lines": 6, "strongest_line_cm-1": 274, "its_intensity_km_per_mol": 1548, "total_intensity_km_per_mol": 4013, "highest_polar_longitudinal_frequency_cm-1": 414, "lines": [{"frequency_cm-1": 78, "symmetry": "B2u (∥ b)", "relative_intensity": 2, "raman_active": false, "kinetic_energy": "Se 66%, Sc 23%"}, {"frequency_cm-1": 147, "symmetry": "B2g", "relative_intensity": null, "raman_active": true, "kinetic_energy": "Sc 80%, S 20%"}, {"frequency_cm-1": 148, "symmetry": "B3g", "relative_intensity": null, "raman_active": true, "kinetic_energy": "Sc 91%"}, {"frequency_cm-1": 166, "symmetry": "B3u (∥ a)", "relative_intensity": 19, "raman_active": false, "kinetic_energy": "Se 66%, Sc 19%", "motion": "stretches Sc–Se"}, {"frequency_cm-1": 198, "symmetry": "Ag", "relative_intensity": null, "raman_active": true, "kinetic_energy": "S 70%, Sc 30%"}, {"frequency_cm-1": 215, "symmetry": "B1u (∥ c)", "relative_intensity": 28, "raman_active": false, "kinetic_energy": "Se 64%, Sc 32%", "motion": "stretches Sc–Se"}, {"frequency_cm-1": 233, "symmetry": "B3u (∥ a)", "relative_intensity": 75, "raman_active": false, "kinetic_energy": "S 58%, Sc 42%", "motion": "stretches Sc–S"}, {"frequency_cm-1": 245, "symmetry": "B2g", "relative_intensity": null, "raman_active": true, "kinetic_energy": "S 80%, Sc 20%", "motion": "stretches Sc–S"}, {"frequency_cm-1": 274, "symmetry": "B2u (∥ b)", "relative_intensity": 100, "raman_active": false, "kinetic_energy": "S 61%, Sc 39%", "motion": "stretches Sc–S"}, {"frequency_cm-1": 274, "symmetry": "B1u (∥ c)", "relative_intensity": 36, "raman_active": false, "kinetic_energy": "S 68%, Sc 30%", "motion": "stretches Sc–S"}, {"frequency_cm-1": 308, "symmetry": "Ag", "relative_intensity": null, "raman_active": true, "kinetic_energy": "Sc 70%, S 30%", "motion": "stretches Sc–S"}, {"frequency_cm-1": 327, "symmetry": "B3g", "relative_intensity": null, "raman_active": true, "kinetic_energy": "S 91%", "motion": "stretches Sc–S"}]}, "structure": {"cell": {"a": 3.765, "b": 5.112, "c": 11.86}, "sites": [["Sc", "4i", 0, 0, 0.1631], ["Se", "2b", 0, 0.5, 0.5], ["S", "4j", 0.5, 0, 0.3098]], "relaxed_in": "r²SCAN", "starting_structure": "a calculated one, made by putting other elements into a structure from the Materials Project or the Crystallography Open Database and relaxing it with the learned potential PET-OMat"}, "ground_state": {"method": "r²SCAN", "program": "dft", "energy_above_hull_meV_per_atom": 13, "magnetic_order": "none"}, "notes_on_the_results": {"notes": ["The Born charges, as means over directions and each element's atoms, are 4.10 for Sc, −2.81 for Se and −2.70 for S."]}, "run_times": {"this_property": ["r²SCAN DFPT Γ-point phonons, permittivity and Born charges with their ground state (5 atoms, 144 k-points, 144-point k-mesh for the density and further k-points of its own for the field's response): 17 s on 16 vCPUs (AMD EPYC)."]}}